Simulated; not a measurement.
{"fragment": "CH2NC", "formula": "C2H2N", "face": "MnP-type RhSi(011)", "about": "Part of a network of reactions for the thermal atomic layer deposition of RhSi on itself. The slab was cut from the crystal at rev-vdW-DF2's lattice (a = 5.570, b = 3.107, c = 6.393 Å), and is 7.0 Å thick, with its lowest 50% of atoms held and Si outermost. In rev-vdW-DF2 it had the lowest surface energy of 38 endings of 9 low-index faces that aren't polar, each in its smallest cell, at chemical potentials midway between those of the film's equilibria with its two neighbouring solids. In rev-vdW-DF2's tests of this slab with Cl, CO and an adatom, a finer k-mesh than the energies' moved an energy of adsorption by up to 0.02 eV (1.2%), and more held layers by 0.05 eV (3.8%), where the percentages are of those energies' mean size. The film is taken to be this form of the crystal, though it may grow in another, or be amorphous.", "method": "Plane-wave PAW DFT. rev-vdW-DF2 made the structures and vibrations, from starts that learned potentials proposed, and r²SCAN+rVV10, optB88-vdW and RPBE are single points on those structures. optB88-vdW is close kin to rev-vdW-DF2, so their agreement shows little, and RPBE has no dispersion, so it binds large fragments too weakly. A star marks what is adsorbed. Each fragment is alone in its cell on a clean face, where a film that grows is crowded and rough. Energies are electronic, with no zero-point energy unless they say so. The slab is Rh48Si48, with its lowest 48 atoms held, in a cell of 1.58 nm² by 22.5 Å, with a dipole correction. Its k-mesh is 2×2 shifted for structures and 2×2 shifted for energies, which are extrapolated from a Gaussian smearing of 0.2 eV. Each energy had a search for lower electronic states. rev-vdW-DF2's also tested for a magnet, and the other methods have spin only where it found one. Free molecules and solids were relaxed in rev-vdW-DF2 too, in cells and meshes of their own, and each method has one cutoff for them and the slab. Atoms count as bonded within 1.22 times the sum of their covalent radii plus 0.1 Å, and hollows of different stacking aren't told apart. Wavenumbers are with the slab held still, so by the reduced mass the stretch of a bond to one of its atoms is too low, by up to about half where that atom is much the lighter.", "search": "The learned potential PET-MAD relaxed 112 starts, which were made by docking it at random sites. It then tried 64 changes to the lowest. Another learned potential relaxed 144 more starts. DFT relaxed 5 of the proposed structures.", "known_errors": ["Against 9 binding energies of H, O and small molecules on Ru, Rh and Ir, derived from measurements, the mean absolute error was 0.33 eV (29% of the mean size) in rev-vdW-DF2, 0.49 (43%) in r²SCAN+rVV10, 0.33 (29%) in optB88-vdW and 0.29 (25%) in RPBE. In rev-vdW-DF2, all of them were too strong. RPBE's error is mostly that of NH₃ and two alkanes, which it binds too weakly or not at all. In rev-vdW-DF2, 7 differences between them of over 0.2 eV (0.61 on average) were 25% off, and 100% had the right sign. So rev-vdW-DF2 missed our pass mark (0.2 eV and 25%, with differences under 50% off and 85% right in sign). Trends between faces are barely tested. No measured case had a halogen, a precursor or a large ligand, or was on Mo or a compound.", "A random 75 early fragments were searched again, about three times as hard and from another seed. In rev-vdW-DF2 that found a state over 0.1 eV lower (3% of a mean formation energy) in 6 of them, by at most 0.8 eV. The larger ones among them had had about 50 to 65 starts on PET-MAD, where later ones have 112."], "first_starts_that_became_something_else_on_PET-MAD": {"cyclo[CCH2N]*": 4}, "formation_energy_eV": {"reaction": "2 CH4(g) + NH3(g) → CH2NC* + 4.5 H2(g)", "rev-vdW-DF2": 3.21, "r²SCAN+rVV10": 3.65, "optB88-vdW": 3.14, "RPBE": 4.1, "range": "0.96 eV, 27% of their mean size (0.51 eV without RPBE)", "signs": "agree"}, "in_rev-vdW-DF2": {"bonded": "C to 2 Rh; C to 1 Si", "bonds_to_the_slab_Å": {"C1–Rh(s)": [2.03, 2.11], "C3–Si(s)": [1.95]}, "own_bonds_Å": {"C1–N2": 1.22, "N2–C3": 1.46, "C3–H4": 1.1, "C3–H5": 1.1}, "bader_charge_e": -0.79, "bader_charges_e": {"C1": 0.59, "N2": -1.22, "C3": -0.24, "H4": 0.04, "H5": 0.04}, "work_function_eV": {"clean": 4.84, "with_it": 4.74}, "d_band_centre_of_the_bonded_atoms_when_clean_eV": -2.06, "largest_move_of_a_slab_atom_Å": 0.29, "poses_and_their_eV_above_it_on_the_structures_mesh": [["C to 2 Rh; C to 1 Si", 0.0], ["C to 2 Rh; C to 1 Si", 0.02], ["C to 1 Rh; C to 1 Si", 0.02], ["C to 1 Si (×2)", 0.28], ["C to 1 Si (×2)", 0.29]], "structure_Å": "C1 0.00 0.00 0.94; N2 0.01 -0.70 1.94; C3 0.76 -1.93 2.12; H4 0.16 -2.66 2.68; H5 1.69 -1.73 2.68; Rh(s) 1.28 -0.08 -0.73; Rh(s) -1.26 0.96 -0.33; Si(s) 1.10 -2.45 0.27"}, "run_times": ["a search for a fragment's poses with the learned potential PET-MAD (101 atoms): 560 s on 16 vCPUs (AMD EPYC).", "relaxations with a learned potential, and not DFT (101 atoms): 19 s on one shared H100.", "rev-vdW-DF2 relaxation of a slab, 6 runs (96 to 101 atoms): 34 to 660 s each on 16 vCPUs (AMD EPYC, Intel Xeon).", "rev-vdW-DF2 single point on a slab, with a search for lower electronic states, 3 runs (96 to 101 atoms): 20 to 336 s each on 16 vCPUs (AMD EPYC).", "r²SCAN+rVV10 single point on a slab, with a search for lower electronic states, 2 runs (96 to 101 atoms): 98 to 217 s each on 16 vCPUs (AMD EPYC, Intel Xeon).", "optB88-vdW single point on a slab, with a search for lower electronic states, 2 runs (96 to 101 atoms): 34 to 61 s each on 16 vCPUs (AMD EPYC, Intel Xeon).", "RPBE single point on a slab, with a search for lower electronic states, 2 runs (96 to 101 atoms): 19 to 25 s each on 16 vCPUs (AMD EPYC).", "rev-vdW-DF2 force constants of an adsorbate by finite differences in the DFT code (101 atoms): 959 s on 16 vCPUs (AMD EPYC)."]}